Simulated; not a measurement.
{"formula": "NaMgF3", "space_group": "Pnma", "property": "Bader charges", "method": {"name": "r²SCAN, with Bader's analysis of the density", "program": "our DFT code", "known_error": "In our tests on over 100 crystals, our DFT code's and VASP's mean charges of an element differed by 0.01 e in the median, and by about 0.3 e at most, in perchlorates, where our DFT code's match a calculation with all the electrons."}, "notes": ["A Bader charge is not an oxidation state: in a salt it's usually smaller, and in an alloy it also counts how the atoms share the space.", "Our own script averages the atoms' charges, and gives any maximum of the density on a bond between two like atoms of a non-metal or metalloid to those atoms.", "The remaining notes are on the crystal's structure and ground state.", "The gap of a halide in r²SCAN is typically 25 to 35% too narrow, by our tests."], "caution": "The crystal's structure or ground state is in some doubt; see the notes after the results.", "values": {"mean_charges_e": {"Na": 0.91, "Mg": 1.79, "F": -0.9}, "mean_basin_volumes_Å3": {"Na": 8.0, "Mg": 4.4, "F": 14.4}}, "structure": {"cell": {"a": 5.483, "b": 7.622, "c": 5.318}, "sites": [["Na", "4c", 0.0523, 0.25, 0.486], ["Mg", "4a", 0, 0, 0], ["F", "4c", 0.469, 0.25, 0.595], ["F", "8d", 0.2039, 0.5498, 0.7009]], "relaxed_in": "r²SCAN", "starting_structure": "a measured one from the Crystallography Open Database"}, "ground_state": {"method": "r²SCAN", "program": "our DFT code", "energy_above_hull_meV_per_atom": 0, "magnetic_order": "none"}, "notes_on_the_results": {"notes": ["The remaining notes are on the crystal's structure and ground state.", "Only estimates put some other structures of this formula higher, so one may still be lower. They rest partly on a stored DFT result in our DFT code's r²SCAN, and partly on a structure that a learned potential relaxed, and DFT didn't."]}, "run_times": {"this_property": ["Our DFT code, r²SCAN single point with Bader charges (20 atoms, 200 k-points): 22 s on 4 vCPUs (AMD EPYC)."]}}